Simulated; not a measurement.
{"formula": "FrCrBr3", "space_group": "C2/m", "property": "refractive index and optical absorption", "method": {"name": "r²SCAN+U+rVV10 by independent particles, moved to HSE06's gap, without excitons, local fields, phonons or spin–orbit coupling", "program": "dft", "known_error": "We have no test on magnets, and in our tests on 54 other crystals with direct gaps over 1.2 eV, it missed the refractive index measured below the gap by 3% on average."}, "notes": ["The onsets share the error of HSE06's gap. In our tests on 44 magnetic insulators of 3d metals, HSE06 missed the measured gap, mostly an edge of absorption, by 0.7 eV on average, and was usually too wide.", "Coordinates of k are in the reciprocal axes of the conventional cell.", "The remaining notes are on the crystal's structure and ground state.", "Nearly all the compounds of Fr from which the hull is built are copies of like elements' compounds, so a missing competing phase is likelier than usual.", "In our tests on five chlorides and bromides, the gap in r²SCAN with a U was up to 1.5 eV too narrow.", "r²SCAN+U+rVV10 can choose the wrong magnetic order, or give one to a crystal that really has none."], "caution": "Some of these results are doubtful; see the notes after them.", "values": {"refractive_index_at_long_wavelengths": 1.85, "electronic_permittivity": 3.41, "refractive_index_at_589_nm": 1.89, "refractive_index_at_589_nm_by_polarisation": {"at 38° from a": 1.87, "along b": 1.88, "at 40° from c": 1.91}, "birefringence_at_long_wavelengths": 0.036, "birefringence_at_589_nm": 0.038, "abbe_number": null, "onset_of_direct_absorption_at_1_per_μm_eV": 2.82, "onset_above_band_gap_eV": 0.27, "onset_of_direct_absorption_at_10_per_μm_eV": 4.78, "direct_absorption_at_589_nm_per_μm": 0, "efficiency_of_an_ideal_solar_cell_0.5_μm_thick_by_direct_absorption_percent": 4.4}, "structure": {"cell": {"a": 13.226, "b": 7.576, "c": 6.45, "beta": 92.34}, "sites": [["Fr", "4i", 0.3324, 0, 0.2473], ["Cr", "2a", 0, 0, 0], ["Cr", "2c", 0, 0, 0.5], ["Br", "4i", 0.1647, 0, 0.7183], ["Br", "8j", 0.0793, 0.2404, 0.236]], "relaxed_in": "r²SCAN+U+rVV10 (U = 1 eV on Cr)", "starting_structure": "a guess, made by putting other elements into another crystal's structure, with its cell estimated from like compounds, by learned potentials and a fit to DFT's volumes"}, "ground_state": {"method": "r²SCAN+U+rVV10", "program": "dft", "energy_above_hull_meV_per_atom": 0, "magnetic_order": "ferrimagnetic"}, "notes_on_the_results": {"notes": ["Every transition is moved up by 1.45 eV, which makes the least direct gap 2.56 eV, as in HSE06. That is also its band gap.", "The transition across r²SCAN+U+rVV10's least direct gap, at a point near k = (1, 0, −0.3), is forbidden or nearly so: its Kane energy 2|p|²/m is under 0.01 eV. No transition at that point up to 3.0 eV higher has a mean Kane energy of 1 eV.", "Some polarisation reaches 1 per μm at 2.79 eV, and each has done so by 3.98 eV. But they don't all reach it at once until 4.70 eV.", "Up to 10 eV, the mean ε₂, smoothed by 0.1 eV, has peaks of 0.25 at 2.9 eV and 1.2 at 5.4 eV.", "The mean index rises by 0.0454 from 656 to 486 nm, for an Abbe number of 19.6, which doesn't count, since the crystal absorbs at or near those wavelengths.", "Sunlight (AM1.5G) offers 5.5 mA/cm² above the band gap of 2.56 eV, of which a film 500 nm thick on a mirror, with no reflection at its front, absorbs 2.1. With only the radiative loss of a perfect absorber with that gap, a film's efficiency would be 4.4%. That is as uncertain as the absorption near the edge.", "The shift exceeds the gap that it corrects, so the strength of the absorption near the edge is uncertain. Where that absorption is strong, the index is uncertain too, even at long wavelengths. In a magnet one shift for all transitions is crude, and those within an ion's own shell, which colour many such crystals, are missing.", "The remaining notes are on the crystal's structure and ground state.", "Its opposed Cr moments are equal, as in an antiferromagnet, and it counts as ferrimagnetic only because no symmetry relates their sites."]}, "run_times": {"this_property": ["HSE06 single point with band energies (10 atoms, 30 k-points, bands at 7 k-points, spin-polarised): 44 s on 32 vCPUs (Intel Xeon).", "r²SCAN+U+rVV10 single point with independent-particle optics, 2 runs (10 atoms, 144 k-points, spin-polarised): 33 s (1 k-point for the optics, 27 empty bands) and 6.8 min (67 empty bands, k·p interpolation between the k-points) on 16 vCPUs (Intel Xeon).", "Together these used 2.4 vCPU-hours."]}}